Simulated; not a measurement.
{"material": "amorphous Al₆₀Hf₄₀ oxide", "family": "amorphous high-κ oxides", "design": {"base": "Hf", "second": "Al", "second_percent": 60, "third": null, "third_percent": 0, "fourth": null, "fourth_percent": 0, "nitrogen": 0}, "nominal_atomic_percent": {"Al": 22.22, "Hf": 14.81, "O": 62.96}, "method": "The learned potential PET-MAD-S 1.6 cooled 6 melts of about 99 atoms (starting temperature 3600 to 4400 K) at 80 to 97 K/ps, with its pressure corrected to DFT's, to 45% of their starting temperature, and then to 300 K in a few ps. r²SCAN+rVV10 then relaxed each glass's atoms and volume at 0 K. Springs kept the hot anions from pairing. So fast a quench leaves more disorder than a real glass has, and the composition may really crystallise or unmix. VASP then calculated the cells in r²SCAN+rVV10 at one k-point, without spin. A cell counts as relaxed if no force is over 0.15 eV/Å. A learned potential proposes how the ions follow a strain or a field, and directions in which it slides are pinned. That can leave one cell's modulus a fifth too high. The moduli are Voigt's averages, an upper bound. Neighbours are counted within 1.32 times the cation's usual distance to its three nearest anions, and their means are over the cations. The mean bond length averages each kind of bond's median. The formation energy is from the elements' crystals and molecules, whose runs had their own cutoff and k-meshes, with no correction. The electrons' responses are plain r²SCAN's. The spectrum is of independent electrons on a finer mesh, with the empty bands raised by HSE06's shift. Tauc's line is fitted where α is 30,000 to 200,000 per cm, and no gap is given where it ends well below the cells' lowest transitions. The index is at 633 nm, from ε∞ in a finite field, with that spectrum's dispersion.", "check_against_measurements": {"summary": "Against measurements on dense films and bulk glasses of oxides and oxynitrides, this method's mean error, and its root-mean-square error in a change, were: density 1% low and 5% (45 cases); Young's modulus 18% low and 21% (29 cases); index 1% high and 3% (34 cases); dielectric constant κ 3% low and 37% (76 cases); Tauc gap 13% low and 23% (31 cases, and 1 with no value). Over amorphous materials of all sorts, they were 1% high and 2% for 50 bond lengths, and 1% high and 13% for 53 coordination numbers. No formation energy or thermal conductivity was compared.", "properties": {"density": {"bar": "met", "least_change_taken_as_resolved": "12%"}, "Young's modulus": {"bar": "missed, with an error in a change of 21% (23% among films), against a bar of 11% and 64% for predicting no change", "least_change_taken_as_resolved": "26%"}, "refractive index": {"bar": "missed, with an error in a change of 4.1% among films, against a bar of 3.5% and 19% for predicting no change", "least_change_taken_as_resolved": "7%"}, "dielectric constant κ": {"bar": "missed, with an error in a change of 37% (45% among films), against a bar of 15% and 90% for predicting no change", "least_change_taken_as_resolved": "57%"}, "Tauc gap": {"bar": "missed, with an error in a change of 23%, against a bar of 9% and 39% for predicting no change", "least_change_taken_as_resolved": "26%"}, "mean bond length": {"bar": "missed, with an error in a change of 2.7% among films, against a bar of 2% and 22% for predicting no change", "least_change_taken_as_resolved": "4%"}, "mean coordination number": {"bar": "missed, with an error in a change of 13% (15% among films), against a bar of 10% and 69% for predicting no change", "least_change_taken_as_resolved": "17%"}}}, "density_g_per_cm3": {"mean": 6.22, "standard_error": 0.046, "cells": 6}, "youngs_modulus_gpa": {"mean": 161.307, "standard_error": 6.952, "cells": 6}, "refractive_index": {"mean": 1.875, "standard_error": 0.006, "cells": 4}, "static_dielectric_constant": {"mean": 12.928, "standard_error": 0.481, "cells": 4}, "tauc_gap_ev": {"mean": 5.822, "standard_error": 0.016, "cells": 4}, "mean_coordination": {"mean": 5.382, "standard_error": 0.045, "cells": 6}, "mean_bond_length_angstrom": {"mean": 1.955, "standard_error": 0.004, "cells": 6}, "formation_energy_ev_per_atom": {"mean": -3.444, "standard_error": 0.003, "cells": 6}, "reuss_lower_bound_on_youngs_modulus_gpa": 136.826, "neighbours": {"Al": {"O": {"number": 4.667, "median_distance_angstrom": 1.816}}, "Hf": {"O": {"number": 6.455, "median_distance_angstrom": 2.106}}, "O": {"Al": {"number": 1.647, "median_distance_angstrom": 1.816}, "Hf": {"number": 1.519, "median_distance_angstrom": 2.106}}}, "spectrum": {"note": "Near and below the gap it includes the defect states that so fast a quench leaves.", "photon_energy_ev": [4.8, 5.3, 5.8, 6.3, 6.8, 7.3, 7.8, 8.3, 8.8], "epsilon_2": [0.0, 0.003, 0.035, 0.228, 0.812, 1.672, 2.577, 3.196, 3.407]}, "notes_on_the_results": {"remarks": ["HSE06's highest filled and lowest empty levels at Γ, which may be a defect's, lie 5.28, 5.46, 5.15, 5.58 eV apart in the cells. It puts the six levels on each side of the gap 1.16 eV further apart, on average, than r²SCAN does.", "Tauc's line is fitted to the cells' mean r²SCAN spectrum of independent electrons, raised by that much, where α is 30,000 to 200,000 cm⁻¹. α first reaches 10,000 cm⁻¹ at 6.00 eV and 100,000 cm⁻¹ at 6.75 eV.", "The cells' own indices are 1.877, 1.864, 1.891, 1.867, and those cells' mean density is 6.229 g/cm³."]}, "run_times": ["melt and quench on the learned potential PET-MAD-S 1.6, 6 runs (97 to 100 atoms): 4,999 to 7,017 s each on 4 vCPUs (AMD EPYC).", "r²SCAN+rVV10 relaxation in VASP, 6 runs (97 to 100 atoms): 227 to 526 s each on 16 vCPUs (AMD EPYC, Intel Xeon).", "r²SCAN response to a field in VASP, 4 runs (97 to 100 atoms): 585 to 1,465 s each on 16 vCPUs (AMD EPYC, Intel Xeon).", "r²SCAN+rVV10 force constants in VASP, 4 runs (97 to 100 atoms): 423 to 806 s each on 16 vCPUs (AMD EPYC, Intel Xeon).", "r²SCAN+rVV10 elastic constants in VASP, 6 runs (97 to 100 atoms): 696 to 1,284 s each on 16 vCPUs (AMD EPYC, Intel Xeon).", "HSE06 levels in VASP, 4 runs (97 to 100 atoms): 119 to 216 s each on 16 vCPUs (AMD EPYC, Intel Xeon).", "r²SCAN optical spectrum in VASP, 4 runs (97 to 100 atoms): 352 to 1,046 s each on 16 vCPUs (AMD EPYC, Intel Xeon)."]}